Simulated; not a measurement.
{"formula": "SrMgSbF", "space_group": "P4/nmm", "property": "point defect", "of": {"defect": "O on Sb's site"}, "method": {"name": "HSE06 supercell at one k-point, with the atoms held where r²SCAN left them after a search in PBEsol, and corrected for its size", "program": "VASP 6.6.1, with our DFT code for the band gap and the permittivities, and pydefect 0.10.1 for the correction"}, "notes": ["Charges from +1 to −1 were calculated, in a supercell of 48 atoms whose images lie 10.0 Å apart. There, at one mean-value k-point, away from Γ, VASP relaxed nine defect structures with PBEsol, and then, with r²SCAN, the best at each charge that the defect held. A relaxation stops, often at its first step in the second functional, once it is predicted to gain under 4 meV more in the first or 8 meV in the second, and that gain is counted. One that runs out of steps may have up to 50 meV left. The size correction (after Kumagai and Oba) uses a static permittivity of 14.8 to 15.7 by axis.", "Only the nearest neighbours are listed, so longer bonds may be left out.", "A shallow level's depth isn't the hybrid's own, since the model takes its mass and permittivity from the study in r²SCAN.", "The remaining notes are on the crystal's structure and ground state.", "The gap in r²SCAN is typically 20 to 30% too narrow, by our tests.", "With spin–orbit coupling a gap in r²SCAN is usually too narrow, so it needn't be nearer the real one than the gap without."], "structure": {"origin_choice": 2, "cell": {"a": 4.467, "c": 9.442}, "sites": [["Sr", "2c", 0.25, 0.25, 0.3725], ["Mg", "2a", 0.75, 0.25, 0], ["Sb", "2c", 0.25, 0.25, 0.8121], ["F", "2b", 0.75, 0.25, 0.5]], "relaxed_in": "r²SCAN", "starting_structure": "a calculated one from the Alexandria database"}, "values": {"host_band_gap_eV": 1.69, "stable_charges": [1, 0], "transition_levels": [{"charges": "+1/0", "above_valence_band_eV": 1.67, "below_conduction_band_eV": 0.02, "kind": "shallow donor"}]}, "ground_state": {"method": "r²SCAN", "program": "our DFT code", "energy_above_hull_meV_per_atom": 24, "magnetic_order": "none"}, "notes_on_the_results": {"notes": ["VASP then ran HSE06 on three of the defect's structures and on the perfect cell, with the atoms held. Those are the states that were stable in r²SCAN or might become so, and the hybrid hasn't tested any other charge. The valence-band top is the perfect cell's highest level, moved by r²SCAN's step from its k-point to the true top, and the gap of 1.7 eV is HSE06's by our DFT code. These values leave out spin–orbit coupling, which narrows the ground state's gap by 0.17 eV.", "As the Fermi level rises through the gap, the defect's charge goes from +1 to 0. (+1/0) is shallow: no deeper state of its electron was found, and a hydrogen-like model with a calculated band mass of 0.31 free-electron masses binds it by roughly 0.019 eV. No negative state was found to be stable in the gap (though the crossing (+1/−1) lies only 0.15 eV inside the conduction band).", "Counting from the valence-band top, the study from r²SCAN's energies, in the same gap, has (+1/0) shallow, about 0.019 eV from the conduction-band bottom by a hydrogen-like model.", "At a charge of +1, it has 4 Mg at 2.07 Å, where Sb had 4 Mg at 2.85 Å and 4 Sr at 3.61 Å (of which 4 Sr are now 4.63 Å away), and lies 1.5 Å off the site."], "on_the_method": {"known_error": "Twenty donors' levels were 0.13 eV from measured ones on average, but the eight deeper than 0.1 eV were 0.3 off and the worst 1.2."}}, "run_times": {"this_property": ["Our DFT code, HSE06 single point with band energies (8 atoms, 75 k-points, bands at 3 k-points): 37 s on 16 vCPUs (AMD EPYC).", "Our DFT code, r²SCAN single point with band energies (8 atoms, 147 k-points, bands at 4 k-points): 7 s on 4 vCPUs (AMD EPYC).", "Our DFT code, r²SCAN DFPT Γ-point phonons, permittivity and Born charges with their ground state (8 atoms, 72 k-points, 200-point k-mesh for the density and further k-points of its own for the field's response): 53 s on 16 vCPUs (AMD EPYC).", "pydefect, finite-size charge corrections, 11 runs: 2 to 3 s each on 4 vCPUs, summing to 27 s.", "Its runs, timed or not, include those on the perfect crystal, and the semilocal search for the defect's structures."]}}